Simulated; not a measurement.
{"formula": "Ca2ScMoO6", "space_group": "C2/m", "property": "relaxed structure and formation energy", "method": {"name": "r²SCAN+U (U = 2.7 eV on Mo)", "program": "dft", "known_error": "On oxides and halides with a U in our tests, it missed measured formation enthalpies by 0.03 eV per atom and volumes by 1% on average. Its competing phases and elements may have used any of our builds. Put on one zero, their energies agreed within 0.13 meV per atom in nine of ten, but about one magnetic run in fifty ended in another state."}, "notes": ["A learned potential took the relaxation's first steps, and DFT finished it. No distortion of lower symmetry was looked for, except any that an order of spins or orbitals brings, so the crystal may be unstable against one.", "The hull is built from a list of measured and predicted phases of these elements, in the same method. Most of those were relaxed by a learned potential and then loosely by DFT, which in a few left the potential's cell as it was.", "The energies of the metals with a U, and of O₂, F₂ and Cl₂, each have a shift that is fitted to measured formation enthalpies.", "A label such as O1 counts that element's sites, in the structure's order.", "The formation energy is relative to fcc Ca, hcp Sc (ferromagnetic in r²SCAN, unlike the real metal; the moments lower that metal by about 40 meV per Sc atom), Mo's fitted energy and O₂'s fitted energy.", "Our list of phases has no other structure of this formula, so none was compared.", "Its gap is called direct or indirect in the zone of the magnetic cell, which is twice as large as the crystal's primitive cell and folds its bands.", "The gap in r²SCAN+U may be too narrow, but a U on Mo or W can also open a gap in a crystal that is really a metal.", "r²SCAN+U can choose the wrong magnetic order, or give one to a crystal that really has none.", "A U can give moments to a compound with one d electron that really has none, as it does the metal SrVO₃, and VO₂, whose ions really pair."], "caution": "Some of these results are doubtful; see the notes after them.", "structure": {"cell": {"a": 9.55, "b": 5.625, "c": 5.583, "beta": 125.79}, "sites": [["Ca", "4i", 0.2492, 0, 0.7741], ["Sc", "2a", 0, 0, 0], ["Mo", "2d", 0, 0.5, 0.5], ["O", "4i", 0.2648, 0, 0.3682], ["O", "8j", 0.0588, 0.2539, 0.8043]], "relaxed_in": "r²SCAN+U (U = 2.7 eV on Mo)", "before_relaxation": {"source": "a calculated one from the Alexandria database", "space_group": "C2/m", "cell": {"a": 9.659, "b": 5.695, "c": 5.633, "beta": 125.59}, "sites": [["Ca", "4i", 0.2495, 0, 0.776], ["Sc", "2a", 0, 0, 0], ["Mo", "2d", 0, 0.5, 0.5], ["O", "4i", 0.2636, 0, 0.3693], ["O", "8j", 0.06, 0.2532, 0.8063]]}}, "values": {"formation_energy_eV_per_atom": -3.096, "energy_above_hull_meV_per_atom": 14, "band_gap_eV": 1.13, "gap_is_direct": false, "least_direct_gap_eV": 1.16, "density_g_per_cm3": 4.33, "volume_Å3_per_atom": 12.16, "magnetic_order": "antiferromagnetic", "kind_of_order_is_decided_in_this_method": true, "net_moment_μB_per_formula_unit": 0.0, "dimensions_of_bonding": 3, "is_polar": false, "nearest_neighbours_Å": {"Mo–O": 1.91, "Sc–O": 2.07, "Ca–O": 2.36}, "neighbours": {"Ca": "7 O (5 at 2.36 to 2.40 and 2 at 2.90 Å) [5 more O at 3.16 to 3.23 Å]", "Sc": "6 O (4 at 2.07 and 2 at 2.13 Å) [ScO₆ octahedron]", "Mo": "6 O (2 at 1.91 and 4 at 2.00 Å) [MoO₆ octahedron]", "O1": "1 Mo at 1.91 Å, 1 Sc at 2.13 Å and 3 Ca (1 at 2.36 and 2 at 2.90 Å)", "O2": "1 Mo at 2.00 Å, 1 Sc at 2.07 Å (Mo–O–Sc 154°) and 2 Ca at 2.39 and 2.40 Å"}, "shortest_distances_of_other_pairs_Å": {"Ca–Sc": 3.28, "Ca–Mo": 3.29, "Ca–Ca": 3.77, "Sc–Mo": 3.87}, "lowest_mixture_of_other_formulas": [{"formula": "CaSc2O4", "space_group": "Pnma", "share_of_atoms": 0.35, "formation_energy_eV_per_atom": -3.776, "structure_is_from": "the Materials Project"}, {"formula": "Ca3MoO6", "space_group": "R-3", "share_of_atoms": 0.25, "formation_energy_eV_per_atom": -2.917, "structure_is_from": "Alexandria"}, {"formula": "CaMoO3", "space_group": "P2_1/c", "share_of_atoms": 0.25, "formation_energy_eV_per_atom": -2.637, "structure_is_from": "the Materials Project"}, {"formula": "CaMoO4", "space_group": "I4_1/a", "share_of_atoms": 0.15, "formation_energy_eV_per_atom": -2.662, "structure_is_from": "the Materials Project"}], "energy_above_that_mixture_meV_per_atom": 14}, "notes_on_the_results": {"notes": ["Through its 7 O, Ca shares edges with 4 Ca, 3 Sc and 3 Mo, and corners with 2 Ca, 1 Sc and 1 Mo. Through its 6 O, Sc shares edges with 6 Ca, and corners with 2 Ca and 6 Mo. Through its 6 O, Mo shares edges with 6 Ca, and corners with 2 Ca and 6 Sc.", "Occupations of the d shells' natural orbitals, out of 1 for each spin, with U = 2.7 eV on Mo: Mo, majority 0.97, 0.41, 0.38, 0.34, 0.33 and minority 0.38, 0.37, 0.30, 0.29, 0.24.", "The electrons with a U may settle in several states, and this is the lowest that a search found in this cell."]}, "run_times": {"relaxation_and_ground_state": ["The learned potential PET-MAD, first guess at the structure, which DFT may not use (10 atoms): 14 s on 4 vCPUs (AMD EPYC).", "r²SCAN+U single point, 10 runs: from 7 s (10 atoms, 105 k-points, light settings) to 17 s (20 atoms, 24 k-points, spin-polarised, light settings) on 4 vCPUs (AMD EPYC), summing to 2.1 min.", "r²SCAN+U single point, 8 runs (spin-polarised): from 10 s (20 atoms, 63 k-points, light settings) to 37 s (20 atoms, 192 k-points) on 16 vCPUs (AMD EPYC), summing to 2.1 min.", "r²SCAN+U search for the lowest filling of the orbitals, 2 runs (spin-polarised, light settings): 11 s (20 atoms, 12 k-points) and 62 s (10 atoms, 3×3×3 k-mesh) on 4 vCPUs.", "r²SCAN+U relaxation (10 atoms, 144 k-points, spin-polarised, 7 steps): 16 s on 16 vCPUs (AMD EPYC).", "r²SCAN+U single point with band energies, 2 runs (20 atoms, 192 k-points, spin-polarised): 32 s (bands at 42 k-points) and 61 s (bands at 146 k-points) on 16 vCPUs (AMD EPYC).", "Together these used 77 vCPU-minutes."]}}